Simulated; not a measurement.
{"formula": "Sr5Bi2OS", "space_group": "P4/mmm", "property": "dielectric response", "method": {"name": "r²SCAN perturbation theory for the field, and r²SCAN+rVV10 finite displacements for the vibrations, at 0 K", "program": "dft", "known_error": "In our tests against measurements, in r²SCAN, electronic permittivities of main-group and closed-shell compounds were typically 4% too high (65 crystals)."}, "notes": ["In our tests on crystals that have gaps under 1.5 eV and no Pb or Bi, the electronic permittivity was up to 40% off.", "The indices and the reflectance, at normal incidence, hold well below the gap and above the vibrations, and the polarisability is by Clausius and Mossotti's relation. A single permittivity is a mean over directions, and the single index and the reflectance follow from the mean electronic permittivity. The principal indices are listed lowest first, and the birefringence is their spread.", "Tensors have x along a and y in the plane of a and b, and a Born tensor is that of the atom at its site's listed position, with a row for each direction of the field. An element's sites are numbered in the structure's order.", "The listed frequencies are harmonic, at Γ and transverse, with each degenerate set given once, and a negative one is imaginary. Stability away from Γ wasn't calculated.", "The remaining notes are on the crystal's structure and ground state.", "Without spin–orbit coupling, the gap in r²SCAN+rVV10 of a compound of Pb, Bi or Po can be far wider than the real one, as it is in PbTe and Bi₂Te₃.", "With spin–orbit coupling a gap in r²SCAN+rVV10 is usually too narrow, so it needn't be nearer the real one than the gap without."], "caution": "Some of these results are doubtful; see the notes after them.", "values": {"static_permittivity": null, "electronic_permittivity": 6.99, "ionic_permittivity": null, "refractive_index": 2.64, "principal_refractive_indices": [2.57, 2.681, 2.681], "birefringence": 0.11, "reflectance_below_the_gap": 0.204, "electronic_polarisability_Å3_per_formula_unit": 44.5, "static_permittivity_tensor": null, "electronic_permittivity_tensor": [[7.19, 0, 0], [0, 7.19, 0], [0, 0, 6.61]], "born_charges_e": [{"site": "Sr1", "mean": 2.58, "tensor": [[2.21, 0, 0], [0, 2.21, 0], [0, 0, 3.32]]}, {"site": "Sr2", "mean": 2.18, "tensor": [[2.12, 0, 0], [0, 2.51, 0], [0, 0, 1.91]]}, {"site": "Sr3", "mean": 2.28, "tensor": [[2.4, 0, 0], [0, 2.4, 0], [0, 0, 2.03]]}, {"site": "Bi", "mean": -2.84, "tensor": [[-2.92, 0, 0], [0, -2.92, 0], [0, 0, -2.68]]}, {"site": "O", "mean": -3.03, "tensor": [[-3.43, 0, 0], [0, -3.43, 0], [0, 0, -2.24]]}, {"site": "S", "mean": -2.8, "tensor": [[-2.39, 0, 0], [0, -2.39, 0], [0, 0, -3.62]]}], "infrared_active_frequencies_cm-1": [-53, -21, 65, 91, 104, 104, 127, 160, 190, 288, 327], "permittivity_that_each_adds": null, "other_optical_frequencies_cm-1": [54, 86, 88, 107, 136], "highest_polar_longitudinal_frequency_cm-1": 358}, "structure": {"cell": {"a": 4.886, "c": 11.716}, "sites": [["Sr", "1a", 0, 0, 0], ["Sr", "2e", 0, 0.5, 0.5], ["Sr", "2h", 0.5, 0.5, 0.2458], ["Bi", "2g", 0, 0, 0.2895], ["O", "1d", 0.5, 0.5, 0.5], ["S", "1c", 0.5, 0.5, 0]], "relaxed_in": "r²SCAN+rVV10", "starting_structure": "a calculated one from the Alexandria database"}, "ground_state": {"method": "r²SCAN+rVV10", "program": "dft", "energy_above_hull_meV_per_atom": 76, "magnetic_order": "none"}, "notes_on_the_results": {"notes": ["The least direct gap is only 1.21 eV in r²SCAN+rVV10, whose gaps are usually too narrow, and spin–orbit coupling is left out, so the electronic permittivity and the figures that follow from it may be far off.", "The static permittivity is too unsure to count as a result. A vibration at Γ is imaginary, at 53i cm⁻¹, so in r²SCAN+rVV10 the crystal would distort, unless zero-point motion or heat holds it. The ions' response holds only at a minimum. Moving the atoms along the vibration at 53i cm⁻¹ would lower the space group to Amm2 or Pmm2, or further, depending on how its components are combined. From the electrons and the real vibrations alone, the static permittivity would be 13.2 in the plane of a and b and 11.1 along c, with a mean of 12.5. That leaves out a polar vibration that came out imaginary or at zero, so a real crystal's value may be far higher for a field along that vibration's dipole.", "The lowest optical vibration's kinetic energy is 56% Sr and 43% S, and the highest one's 89% O and 10% Sr.", "By site, the lowest vibration's kinetic energy is 56% Sr1 and 43% S.", "The structure's symmetry forbids piezoelectricity."]}, "run_times": {"this_property": ["r²SCAN+rVV10 finite-difference Γ-point phonons with their ground state (9 atoms, 100 k-points): 68 s on 16 vCPUs (Intel Xeon).", "r²SCAN DFPT permittivity and Born charges with their ground state (9 atoms, 100 k-points, further k-points of its own for the field's response): 45 s on 16 vCPUs (Intel Xeon).", "Together these used 30 vCPU-minutes."]}}